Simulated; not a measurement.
{"formula": "LiIn3As2Se2", "space_group": "P-4m2", "property": "effective masses", "method": {"name": "r²SCAN+rVV10 without spin–orbit coupling or phonons, as the bare bands' conductivity masses, averaged over each edge's carriers at 300 K", "program": "The DFT code and BoltzTraP2 26.3.1", "known_error": "In our tests against HSE06 with spin–orbit coupling, r²SCAN's mean masses were 8% off for the electrons of 12 semiconductors and 13% off for the holes of nine, which were mostly too light."}, "notes": ["A carrier's mass is the harmonic mean over directions.", "The distance to the next band is the least at one k-point, among the states within 0.1 eV of the edge.", "Spin–orbit coupling on its heavy atoms can change the masses markedly.", "Spin–orbit coupling splits a degenerate valence top, and can make the holes' density-of-states mass lighter."], "caution": "The crystal's structure or ground state is in some doubt; see the notes after the results.", "values": {"electron_mass_mₑ": 0.093, "electron_masses_by_direction_mₑ": {"in the ab plane": 0.088, "along c": 0.11}, "electron_density_of_states_mass_mₑ": 0.087, "effective_density_of_conduction_states_at_300_K_per_cm3": 6.4e+17, "conduction_bottom_at": "Γ", "distance_to_the_next_conduction_band_eV": 1.44, "hole_mass_mₑ": 0.57, "hole_masses_by_direction_mₑ": {"in the ab plane": 0.47, "along c": 1.0}, "hole_density_of_states_mass_mₑ": 1.4, "effective_density_of_valence_states_at_300_K_per_cm3": 4e+19, "valence_top_at": "Γ", "distance_to_the_next_valence_band_eV": 0.0}, "structure": {"cell": {"a": 4.246, "c": 11.955}, "sites": [["Li", "1a", 0, 0, 0], ["In", "1d", 0, 0, 0.5], ["In", "2f", 0.5, 0.5, 0.2432], ["As", "2g", 0, 0.5, 0.3714], ["Se", "2g", 0, 0.5, 0.8851]], "relaxed_in": "r²SCAN+rVV10", "starting_structure": "a calculated one, made by putting other elements into a structure from the Materials Project or the Crystallography Open Database and relaxing it with the learned potential PET-OMat"}, "ground_state": {"method": "r²SCAN+rVV10", "program": "dft", "energy_above_hull_meV_per_atom": 6, "magnetic_order": "none"}, "notes_on_the_results": {"notes": ["Two bands meet at the valence top, to within 5 meV.", "The remaining notes are on the crystal's structure and ground state.", "At its size, the gap in r²SCAN+rVV10 is typically 20 to 40% too narrow, by our tests, and can be under half the real one."]}, "run_times": {"this_property": ["r²SCAN+rVV10 single point with band energies, 2 runs (8 atoms, 100 k-points): 12 s (bands at 1 k-point) and 20 s (bands at 40 k-points) on 4 vCPUs (Intel Xeon).", "r²SCAN+rVV10 single point with band energies, 5 runs (8 atoms, 100 k-points): from 7 s (bands at 95 k-points) to 26 s (bands at 320 k-points) on 16 vCPUs, summing to 80 s.", "BoltzTraP2, band interpolation and Boltzmann transport (8 atoms, 4 bands, 616 irreducible k-points): 15 s on 4 vCPUs (Intel Xeon).", "Together these used 24 vCPU-minutes."]}}